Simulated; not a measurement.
{"formula": "Sr2PaS4", "space_group": "Pbam", "property": "electric field gradients and quadrupole couplings", "method": {"name": "r²SCAN+rVV10", "program": "dft", "known_error": "In our tests on 74 crystals, none a known magnet or with a U, 83 quadrupole couplings lay typically 10% from the measured ones, but small ones can be far off, and in four salts with nearly degenerate d orbitals Fe's Mössbauer splittings were mostly 1.6 to 3 times too large."}, "notes": ["The gradients are for atoms at rest. Vzz is the tensor's principal value of largest size. A coupling is the size of eQVzz/h, for the isotope's tabulated quadrupole moment Q (Stone, IAEA, INDC(NDS)-0833, 2021). A site's number counts its element's sites in the structure's order.", "Spin–orbit coupling is left out, which can move the gradients at and beside Pa. In our tests it moved some heavy elements' by next to nothing, and Bi's in Bi₂Se₃ by over half.", "The gradients are those of the magnetic state, whose order, uneven filling of the orbitals or slight distortion can give a site a gradient or an asymmetry that the structure's symmetry forbids. Where it makes a site's atoms differ, the largest is given. An NQR line leaves out the hyperfine field of that order, which would split it.", "The remaining notes are on the crystal's structure and ground state.", "Few compounds of Pa have been made, so a missing competing phase is likelier than usual.", "A partly filled 5f shell has several states in r²SCAN, and a calculation can end in one that is up to 0.1 eV per atom above the lowest, with another gap and another ranking of the magnetic orders.", "r²SCAN puts the filled 5f levels of protactinium too high and the empty ones too low, so the real gap may be much wider than r²SCAN's.", "With spin–orbit coupling a gap in r²SCAN+rVV10 is usually too narrow, so it needn't be nearer the real one than the gap without.", "r²SCAN+rVV10 can choose the wrong magnetic order, or give one to a crystal that really has none."], "caution": "Some of these results are doubtful; see the notes after them.", "values": {"sites": {"Sr": {"Vzz_1e21_V_per_m2": 3.8, "asymmetry": 0.76, "isotope": "87Sr", "quadrupole_coupling_size_MHz": 28.0, "highest_NQR_line_MHz": 4.44}, "Pa": {"Vzz_1e21_V_per_m2": null}, "S1": {"Vzz_1e21_V_per_m2": 1.08, "asymmetry": 0.1, "Vzz_axis": "at 73° to its shortest bond (to Pa)", "isotope": "33S", "quadrupole_coupling_size_MHz": 1.82, "highest_NQR_line_MHz": 0.91}, "S2": {"Vzz_1e21_V_per_m2": -2.12, "asymmetry": 0.13, "Vzz_axis": "towards a neighbouring Pa", "isotope": "33S", "quadrupole_coupling_size_MHz": 3.55, "highest_NQR_line_MHz": 1.78}}}, "structure": {"cell": {"a": 7.357, "b": 12.117, "c": 4.23}, "sites": [["Sr", "4g", 0.0842, 0.3165, 0], ["Pa", "2b", 0, 0, 0.5], ["S", "4g", 0.2339, 0.0476, 0], ["S", "4h", 0.1347, 0.7938, 0.5]], "relaxed_in": "r²SCAN+rVV10", "starting_structure": "a calculated one from the Alexandria database"}, "ground_state": {"method": "r²SCAN+rVV10", "program": "dft", "energy_above_hull_meV_per_atom": 19, "magnetic_order": "antiferromagnetic", "kind_of_order_is_decided_in_this_method": false}, "notes_on_the_results": {"notes": ["In 10²¹ V/m², Vzz comes out as +23.3 (asymmetry 0.81) at Pa. That isn't given as a value, since the f shell may be partly filled, and this calculation can't be relied on for which of its orbitals are filled.", "By Löwdin's projections, S1's p orbital along the axis of Vzz holds 1.57 electrons, and the two across it 1.55 each on average; S2's p orbital along the axis of Vzz holds 1.56 electrons, and the two across it 1.58 each on average. These counts move charge from anions to cations, so they compare only between sites with like neighbours, and to about 0.03 electron. In our tests an imbalance of under 0.2 electron followed the gradient poorly.", "Where the asymmetry is near 1, Vzz's sign and axis say little.", "The remaining notes are on the crystal's structure and ground state.", "The ground state's moments on protactinium are the spins alone, without the orbital moments that spin–orbit coupling brings. The real moments on protactinium, and their order, may be quite different, or they may vanish.", "The magnetic order is undecided, since the lowest states are too close to rank with confidence.", "The gap depends on the order: in r²SCAN+rVV10 and on the same k-points, another state, with a net moment of 1.0 μB per formula unit, has a gap that is 0.18 eV narrower."]}, "run_times": {"this_property": ["r²SCAN+rVV10 single point with electric field gradients (28 atoms, 120 k-points, spin-polarised): 1.7 min on 16 vCPUs (Intel Xeon).", "r²SCAN+rVV10 single point (28 atoms, 120 k-points, spin-polarised): 1.9 min on 16 vCPUs (Intel Xeon).", "Together these used 58 vCPU-minutes."]}}